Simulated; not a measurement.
{"formula": "FeO(OH)", "space_group": "Pmn2_1", "property": "relaxed structure and formation energy", "method": {"name": "r²SCAN+U (U = 2.5 eV on Fe)", "program": "dft", "known_error": "On oxides and halides with a U in our tests, it missed measured formation enthalpies by 0.03 eV per atom and volumes by 1% on average. Its competing phases and elements may have used any of our builds. Put on one zero, their energies agreed within 0.13 meV per atom in nine of ten, but about one magnetic run in fifty ended in another state."}, "notes": ["A learned potential took the relaxation's first steps, and DFT finished it. No distortion of lower symmetry was looked for, except any that an order of spins or orbitals brings, so the crystal may be unstable against one.", "The hull is built from a list of measured and predicted phases of these elements, in the same method. Most of those were relaxed by a learned potential and then loosely by DFT, which in a few left the potential's cell as it was.", "The energies of the metals with a U, and of O₂, F₂ and Cl₂, each have a shift that is fitted to measured formation enthalpies.", "The formation energy leaves out zero-point energy, which matters with so much hydrogen.", "A label such as O1 counts that element's sites, in the structure's order.", "The measured crystal that matches it was made under high pressure, and may be only metastable at normal pressure.", "The formation energy is relative to Fe's fitted energy, O₂'s fitted energy and H₂ molecules.", "A real form can lie above another if it is made at high pressure or temperature. DFT can also misrank two forms, as r²SCAN puts rutile above anatase, and hcp Co above bcc.", "In our tests on oxides, the gap in r²SCAN with a U missed measured ones by 0.5 eV on average, and was about as often too wide as too narrow.", "r²SCAN+U can choose the wrong magnetic order, or give one to a crystal that really has none."], "structure": {"cell": {"a": 3.011, "b": 4.457, "c": 4.967}, "sites": [["Fe", "2a", 0, 0.2197, 0], ["O", "2a", 0, 0.0068, 0.3399], ["O", "2a", 0, 0.4955, 0.6447], ["H", "2a", 0, 0.3199, 0.5202]], "relaxed_in": "r²SCAN+U (U = 2.5 eV on Fe)", "before_relaxation": {"source": "a measured one from the Crystallography Open Database", "space_group": "Pmn2_1", "cell": {"a": 2.994, "b": 4.432, "c": 4.937}, "sites": [["Fe", "2a", 0, 0.21, 0], ["O", "2a", 0, 0.025, 0.35], ["O", "2a", 0, 0.493, 0.648], ["H", "2a", 0, 0.28, 0.529]]}}, "values": {"formation_energy_eV_per_atom": -1.482, "energy_above_hull_meV_per_atom": 6, "band_gap_eV": 2.24, "gap_is_direct": false, "least_direct_gap_eV": 2.26, "density_g_per_cm3": 4.43, "volume_Å3_per_atom": 8.33, "magnetic_order": "antiferromagnetic", "kind_of_order_is_decided_in_this_method": true, "net_moment_μB_per_formula_unit": 0.0, "dimensions_of_bonding": 3, "is_polar": true, "nearest_neighbours_Å": {"O–H": 1.0, "Fe–O": 1.94}, "neighbours": {"Fe": "6 O at 1.94 to 2.15 Å [FeO₆ octahedron, uneven bonds, angles 84 to 99°]", "O1": "1 H at 1.66 Å (bonded to another atom) and 3 Fe (1 at 1.94 and 2 at 1.98 Å)", "O2": "1 H at 1.00 Å and 3 Fe (2 at 2.10 and 1 at 2.15 Å)", "H": "1 O at 1.00 Å, facing 1 O at 1.66 Å (O–H···O 174°)"}, "shortest_distances_of_other_pairs_Å": {"Fe–Fe": 3.01}, "lowest_mixture_of_other_formulas": [{"formula": "Fe2O3", "space_group": "R-3c", "share_of_atoms": 0.625, "formation_energy_eV_per_atom": -1.703, "structure_is_from": "the Materials Project"}, {"formula": "H2O", "space_group": "Cmc2_1", "share_of_atoms": 0.375, "formation_energy_eV_per_atom": -1.094, "structure_is_from": "the Materials Project"}], "energy_above_that_mixture_meV_per_atom": -8}, "measured": ["Measured at an unlisted temperature: a = 2.994 Å, b = 4.432 Å and c = 4.937 Å (Pernet et al., Solid State Communications, 1975; COD 1009073). That crystal was made under high pressure. The relaxed volume is 1.8% larger. In the measured cell, the relaxed fractional coordinates put every atom but H within 0.09 Å of its measured place, and every H within 0.18 Å. A measured place of H is often rough, above all where it was found with X-rays, which hardly see H and put it too near the atom that it is bonded to.", "The measured bulk modulus is 135 GPa, at 300 K, by x-ray diffraction under pressure (Suzuki, Journal of Mineralogical and Petrological Sciences, 2016).", "The measured linear thermal expansion is (8.7 ± 2.3) × 10⁻⁶/K, at 300 K, by x-ray diffraction under pressure (Suzuki, Journal of Mineralogical and Petrological Sciences, 2016).", "Measured on FeO(OH) (goethite, Pnma): density 4.37 g/cm³.", "Measured on FeO(OH) (goethite, Pnma): density 4.3 g/cm³ (specific gravity).", "Measured on FeO(OH) (goethite, Pnma): density 4.28 g/cm³ (natural mineral, given as specific gravity).", "Measured on FeOOH (goethite (α), Pnma): formation enthalpy -559.3 kJ/mol, or -1.449 eV/atom (298 K).", "Measured on FeOOH (goethite, Pnma): formation enthalpy -558.98 kJ/mol (298 K).", "Measured on FeOOH (goethite (α), Pnma): formation enthalpy -559.3 kJ/mol (298 K).", "Measured: volume 8.19 Å³/atom (diffraction)."], "notes_on_the_results": {"notes": ["Through its 6 O, Fe shares edges with 2 Fe, and corners with 8 Fe (Fe–O–Fe 127 to 129°).", "The crystal lies 6 meV per atom above another structure of this formula, a measured one (COD 2211652) in space group Pnma. That structure has a formation energy of −1.488 eV per atom and 8.7 Å³ per atom, and is listed with 16 atoms in its primitive cell. On its own mesh of k-points, that structure's gap is 2.3 eV in r²SCAN+U (a full calculation may find another magnetic order, and a gap that differs by about 1 eV).", "The relaxed crystal is itself among the listed phases, one from the Materials Project, and the Materials Project or the COD lists a sample in its space group.", "Occupations of the d shells' natural orbitals, out of 1 for each spin, with U = 2.5 eV on Fe: Fe, majority 1.00 × 3, 0.99 × 2 and minority 0.26 × 2, 0.10, 0.09, 0.08.", "The band gap is indirect, from the zone-boundary point k = (0, 0, 0.5) to Γ. The least direct gap lies at the zone-boundary point k = (0, 0, 0.5). Here k is in the reciprocal axes of the conventional cell."]}, "run_times": {"relaxation_and_ground_state": ["r²SCAN+U single point, 20 runs: from 4 s (8 atoms, 144 k-points, light settings) to 26 s (8 atoms, 540 k-points, spin-polarised) on 4 vCPUs (AMD EPYC), summing to 4.1 min.", "r²SCAN+U single point, 2 runs (32 atoms, spin-polarised, light settings): 14 s (40 k-points) and 14 s (48 k-points) on 16 vCPUs (AMD EPYC).", "r²SCAN+U relaxation (8 atoms, 144 k-points, spin-polarised, 6 steps): 15 s on 4 vCPUs (AMD EPYC).", "r²SCAN+U relaxation (8 atoms, 144 k-points, spin-polarised, 7 steps): 11 s on 16 vCPUs (AMD EPYC).", "r²SCAN+U single point with band energies, 2 runs (8 atoms, 540 k-points, spin-polarised): 11 s (bands at 50 k-points) and 13 s (bands at 252 k-points) on 16 vCPUs (AMD EPYC).", "Together these used 34 vCPU-minutes."]}}